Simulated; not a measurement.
{"formula": "NiPtTe3", "space_group": "R-3m", "property": "Bader charges", "method": {"name": "r²SCAN+rVV10, with Bader's analysis of the density", "program": "our DFT code", "known_error": "In our tests on over 100 crystals, our DFT code's and VASP's mean charges of an element differed by 0.01 e in the median, and by about 0.3 e at most, in perchlorates, where our DFT code's match a calculation with all the electrons."}, "notes": ["Sites are numbered by element in the order of the structure's list, and are given only where an element's atoms differ by 0.05 e or more.", "A Bader charge is not an oxidation state: in a salt it's usually smaller, and in an alloy it also counts how the atoms share the space.", "Our own script averages the atoms' charges, and gives any maximum of the density on a bond between two like atoms of a non-metal or metalloid to those atoms.", "Electrons between the atoms, as in an electride, count as an atom's unless the density has a maximum there.", "The values leave out spin–orbit coupling."], "values": {"mean_charges_e": {"Ni": 0.02, "Pt": -0.45, "Te": 0.14}, "charges_of_unlike_sites_e": {"Te1": 0.23, "Te2": 0.24, "Te3": -0.04}, "mean_basin_volumes_Å3": {"Ni": 12.9, "Pt": 20.5, "Te": 27.1}}, "structure": {"cell": {"a": 3.952, "c": 50.874}, "sites": [["Ni", "6c", 0, 0, 0.1563], ["Pt", "6c", 0, 0, 0.0534], ["Te", "6c", 0, 0, 0.252], ["Te", "6c", 0, 0, 0.3594], ["Te", "6c", 0, 0, 0.4683]], "relaxed_in": "r²SCAN+rVV10", "starting_structure": "a calculated one, made by putting other elements into a structure from the Materials Project or the Crystallography Open Database and relaxing it with the learned potential PET-OMat"}, "ground_state": {"method": "r²SCAN+rVV10", "program": "our DFT code", "energy_above_hull_meV_per_atom": 37, "magnetic_order": "none"}, "run_times": {"this_property": ["Our DFT code, r²SCAN+rVV10 single point with Bader charges (10 atoms, 400 k-points): 41 s on 4 vCPUs (AMD EPYC)."]}}